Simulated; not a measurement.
{"formula": "Ba2MgSi2O7", "space_group": "P-42_1m", "property": "quasiparticle band gap", "method": {"name": "G₀W₀ from r²SCAN, without phonons or spin–orbit coupling, but for the values that name the coupling", "program": "dft", "known_error": "In our tests on 11 crystals to which it gave over 7 eV, G₀W₀ from r²SCAN missed the measured band gap by 0.45 eV on average and by up to 0.9, and was too wide in all five oxides and too narrow in three of four fluorides."}, "notes": ["For the gap with spin–orbit coupling, each band edge is moved as the coupling moves it in r²SCAN.", "Excitons absorb light below this gap: by some tens of meV in a covalent semiconductor, by up to several tenths of an eV in an oxide, and by 1 to 4 eV where molecular ions or separate groups, such as NO₂⁻ or VO₄³⁻, hold them.", "The DFT code gives the quasiparticle levels, and our own scripts extrapolate them in plane waves and k-points and interpolate them onto a denser mesh of k-points.", "Coordinates of k are in the reciprocal axes of the conventional cell."], "caution": "Some of these results are doubtful; see the notes after them.", "structure": {"cell": {"a": 8.214, "c": 5.424}, "sites": [["Ba", "4e", 0.1648, 0.6648, 0.4899], ["Mg", "2a", 0, 0, 0], ["Si", "4e", 0.3629, 0.8629, 0.0448], ["O", "2c", 0, 0.5, 0.8616], ["O", "4e", 0.3593, 0.8593, 0.7487], ["O", "8f", 0.0778, 0.1944, 0.8226]], "relaxed_in": "r²SCAN", "starting_structure": "a calculated one from the Materials Project"}, "values": {"band_gap_eV": 7.51, "gap_type": "indirect", "valence_top_at": "Z", "conduction_bottom_at": "Γ", "least_direct_gap_eV": 7.61, "least_direct_gap_at": "Γ", "numerical_error_eV": 0.1, "quasiparticle_weight_at_valence_top": 0.79, "quasiparticle_weight_at_conduction_bottom": 0.87, "gap_between_the_same_states_in_r²SCAN_eV": 5.22, "gap_between_the_same_states_with_bare_exchange_eV": 14.3, "band_gap_with_spin_orbit_eV": 7.5, "gap_type_with_spin_orbit": "indirect, but nearly direct", "least_direct_gap_with_spin_orbit_eV": 7.59}, "measured": ["Measured on Ba2MgSi2O7 (phase not stated): band gap 7.44 eV (approximate, host of Eu-doped phosphor, photoluminescence excitation)."], "ground_state": {"method": "r²SCAN", "program": "dft", "energy_above_hull_meV_per_atom": 0, "band_gap_eV": 5.2, "magnetic_order": "none"}, "notes_on_the_results": {"notes": ["Those differ slightly, which adds to the error of any difference between the runs, and can by itself fail a check.", "In r²SCAN the valence-band top is at a point near k = (0.39, 0.06, 0.5), where G₀W₀'s band is too near its own top to tell which is higher.", "On 16 k-points, with the screening and the empty bands cut off at 100 eV, G₀W₀'s gap is an unconverged 6.89 eV. Extrapolating the mesh, from 8 and 16 points, changes that by −0.01 eV. Extrapolating the basis, by runs with harder PAW files and cutoffs of up to 260 eV on a coarser mesh, and by a remainder that is fitted to higher cutoffs in small cells, changes it by +0.63 eV. The numerical error is about ±0.10 eV, mostly from the basis.", "Leaving out phonons usually makes so wide a gap wider than the real one, but G₀W₀ itself can fall short here, and the two errors then partly cancel: against measured gaps with the phonons' narrowing removed, G₀W₀ from r²SCAN was 0.3 eV too narrow in MgO and 0.9 in LiF.", "Spin–orbit coupling changes r²SCAN's gap by under 0.02 eV."]}, "run_times": {"this_property": ["G₀W₀@r²SCAN quasiparticle energies with their ground state, 2 runs (24 atoms, 911 bands, 100 eV screening cutoff): 25 s (2 k-points) and 82 s (8 k-points) on 4 vCPUs (AMD EPYC).", "G₀W₀@r²SCAN quasiparticle energies with their ground state (24 atoms, 16 k-points, 911 bands, 100 eV screening cutoff): 50 s on 16 vCPUs (AMD EPYC).", "G₀W₀@r²SCAN quasiparticle energies with their ground state (24 atoms, 2 k-points, 974 bands, 105 eV screening cutoff): 8.0 min on 4 vCPUs (AMD EPYC).", "G₀W₀@r²SCAN quasiparticle energies with their ground state, 2 runs (24 atoms, 2 k-points): 3.6 min (1,841 bands, 165 eV screening cutoff) and 15 min (3,564 bands, 260 eV screening cutoff) on 16 vCPUs (AMD EPYC).", "r²SCAN single point with band energies, 2 runs (24 atoms, 24 k-points, bands at 2 k-points): 13 to 14 s each on 4 vCPUs (AMD EPYC).", "r²SCAN+SOC single point with band energies (24 atoms, 24 k-points, with a search for the band edges over many further k-points): 28 s on 16 vCPUs (AMD EPYC).", "Together these used 6.0 vCPU-hours."]}}